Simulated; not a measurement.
{"series": "Capture at the (0/-1) level of S_As in zinc-blende GaAs, alone and with a neighbouring defect", "what_changes": "the neighbour", "about": "These values are gathered from the members' own records, and the series may have further members that aren't given here. A pair of members is compared in the methods that have both. The methods disagree on it if two put it in opposite orders, each by more than any stated margin, and it's otherwise too close to tell if one is within that margin. Signs are counted likewise. A percentage is null where the mean size is within the margin. Agreement between methods doesn't show that they're right.", "quantities": [{"quantity": "the level above the valence band, in eV", "methods_and_checks": ["DFT, in supercells of 120 to 224 sites, with the screened hybrid HSE06, r²SCAN with 1/ε∞ of exact exchange (DD-r²SCAN), the middle-range hybrid HISS and plain r²SCAN. Each has its own band edges and its own curves, along the line between the two charges' minima. A small v is a vacancy. HSE06's levels passed their lab check, missing 55 measured ones, mostly in Si, Ge and GaN, by 0.13 eV on average (10% of the gap), while HISS's and r²SCAN's failed it. HSE06's differences within a host missed by 0.14 eV, nearly their own mean size, its only three in oxides were about 0.4 eV too shallow, and no gate oxide or silicon nitride was checked."], "members": [{"member": "S_As–v_Ga", "note": "Its own record has further notes.", "HSE06": 0.2}, {"member": "N_As–S_As", "note": "0 is never the stable charge. Its own record has further notes.", "HSE06": 1.16, "DD-r²SCAN": 1.1, "HISS": 1.2, "r²SCAN": 0.94}, {"member": "Cu_Ga–S_As", "HSE06": 0.26, "r²SCAN": 0.2}, {"member": "Ga_As–S_As", "HSE06": 0.52, "DD-r²SCAN": 0.52, "HISS": 0.65, "r²SCAN": 0.35}]}, {"quantity": "the mean of the two charges' relaxation energies, in eV", "methods_and_checks": ["DFT, in supercells of 120 to 224 sites, with the screened hybrid HSE06, r²SCAN with 1/ε∞ of exact exchange (DD-r²SCAN), the middle-range hybrid HISS and plain r²SCAN. Each has its own band edges and its own curves, along the line between the two charges' minima. A small v is a vacancy. These missed their lab check: 20 in HSE06, mostly in GaN, were too large by 0.17 eV on average (53% of their mean), as an offset and not a factor, though changes within a host were good to 28%."], "members": [{"member": "S_As–v_Ga", "note": "Its own record has further notes. HSE06's, DD-r²SCAN's and r²SCAN's rest on an extended curve."}, {"member": "N_As–S_As", "note": "0 is never the stable charge. Its own record has further notes. r²SCAN's rests on an extended curve."}, {"member": "Cu_Ga–S_As"}, {"member": "Ga_As–S_As"}]}, {"quantity": "the classical barrier to capturing an electron, in eV, where the level is in the gap and the curves give one under 2.5", "methods_and_checks": ["DFT, in supercells of 120 to 224 sites, with the screened hybrid HSE06, r²SCAN with 1/ε∞ of exact exchange (DD-r²SCAN), the middle-range hybrid HISS and plain r²SCAN. Each has its own band edges and its own curves, along the line between the two charges' minima. A small v is a vacancy. These missed their lab check: half of 16 in HSE06 were 0.12 to 2.3 eV where the measured activation energy is under 0.09, so a high one doesn't show that the real capture is slow."], "members": [{"member": "S_As–v_Ga", "note": "Its own record has further notes. HSE06's and DD-r²SCAN's rest on an extended curve."}, {"member": "N_As–S_As", "note": "0 is never the stable charge. Its own record has further notes."}, {"member": "Cu_Ga–S_As"}, {"member": "Ga_As–S_As"}]}, {"quantity": "the classical barrier to capturing a hole, in eV, where the level is in the gap and the curves give one under 2.5", "methods_and_checks": ["DFT, in supercells of 120 to 224 sites, with the screened hybrid HSE06, r²SCAN with 1/ε∞ of exact exchange (DD-r²SCAN), the middle-range hybrid HISS and plain r²SCAN. Each has its own band edges and its own curves, along the line between the two charges' minima. A small v is a vacancy. These missed their lab check: half of 16 in HSE06 were 0.12 to 2.3 eV where the measured activation energy is under 0.09, so a high one doesn't show that the real capture is slow."], "members": [{"member": "S_As–v_Ga", "note": "Its own record has further notes. HSE06's, DD-r²SCAN's and r²SCAN's rest on an extended curve.", "HSE06": 0.01, "DD-r²SCAN": 0.03, "r²SCAN": 0.0}, {"member": "N_As–S_As", "note": "0 is never the stable charge. Its own record has further notes. DD-r²SCAN's and r²SCAN's rest on an extended curve."}, {"member": "Cu_Ga–S_As", "note": "HSE06's, DD-r²SCAN's, HISS's and r²SCAN's rest on an extended curve."}, {"member": "Ga_As–S_As", "note": "HSE06's, DD-r²SCAN's, HISS's and r²SCAN's rest on an extended curve."}]}]}